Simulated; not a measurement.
{"film": "TiAl", "face": "γ-TiAl(110)", "precursor": "Ti(N(CH3)2)4", "co_reactants": ["Al(CH3CH(CH2)CH3)3"], "abbreviations": {"CH3CH(CH2)CH3": "isobutyl, C4H9"}, "about": "A calculated cycle of thermal atomic layer deposition (ALD), in growth on one face of the film itself, so it says nothing of nucleation on another material. Its values are calculated, and use a measurement only where they say so. The precursor and the process may never have been tried, and volatility wasn't calculated. * marks an adsorbed species, (g) a gas and (s) a solid. Formulas show which atoms are joined, and no multiple bonds.", "caveat": "In rev-vdW-DF2's tests of this slab with Cl, CO and an adatom, a finer k-mesh than the energies' moved an energy of adsorption by up to 0.02 eV (1.3%), a wider cell (where the site was the same) by 0.02 eV (1.4%), and more held layers by 0.09 eV (6.0%), where the percentages are of those energies' mean size. The film is taken to be this form of the crystal, though it may grow in another, or be amorphous. The clean slab has no moment in rev-vdW-DF2, but r²SCAN+rVV10 has a magnetic state that is 5 meV an atom lower, which isn't used.", "series": ["Thermal ALD on γ-TiAl(110) with Al(CH3CH(CH2)CH3)3, in which the metal's precursor changes", "Thermal ALD on γ-TiAl(110) from Ti(N(CH3)2)4, in which the co-reactant changes", "Thermal ALD from Ti(N(CH3)2)4 and Al(CH3CH(CH2)CH3)3, in which the film or its face changes"], "conditions": "Ti(N(CH3)2)4 at 10 Pa for 2 s, then Al(CH3CH(CH2)CH3)3 at 100 Pa for 10 s, each followed by 5 s in vacuum.", "method": {"slab": "The slab was cut from the crystal at rev-vdW-DF2's lattice (a = 2.808, c = 4.064 Å), and is 8.4 Å thick, with its lowest 57% of atoms held and Al outermost. Its indices are those of the usual four-atom cell, whose a is √2 times that one. In rev-vdW-DF2 it had the lowest surface energy, by only 1 to 3%, of 8 endings of 5 low-index faces that aren't polar, each in its smallest cell, at chemical potentials midway between those of the film's equilibria with its two neighbouring solids.", "dft": "Plane-wave PAW DFT in our DFT code. Each adsorbed fragment and each step was calculated alone on a slab about 11 to 14 Å wide. Learned potentials proposed poses and paths, and rev-vdW-DF2 gave the structures and the adsorbates' harmonic vibrations. r²SCAN+rVV10, optB88-vdW and RPBE are single points on those. optB88-vdW is close kin to rev-vdW-DF2, so their agreement shows little. RPBE has no dispersion, and can leave a molecule unbound on those structures, which acts as a false barrier to its landing, so its kinetics means little for bulky precursors. r²SCAN+rVV10 would make this slab a magnet, so for states with a moment it ran without spin, and rev-vdW-DF2's change with spin was added. ", "network": "The steps were listed by rule: the loss of each ligand, the scissions of small fragments, chosen transfers of H and of ligands, and the ways to volatile products. A step outside that list may be faster. A metal complex or silane that any of our cycles doses is taken only in the pose in which it lands, even where a step makes it on the face. Some have a form that is lower by 0.2 to about 2 eV, so such a step can be far too slow. A larger ligand breaks down only by the one or two routes that a rough search with the learned potential PET-MAD found easiest, and takes H in one order. That choice matters: for one Ru precursor, adding other cycles' carbon fragments cut the growth 7 to 600 times, and the precursor's own deposition thousands of times. The co-reactant by itself runs on all this cycle's steps, which depend on the precursor's ligands, so its own deposit, and whether growth counts as self-limited, can differ greatly between cycles on one face.", "rates": "Harmonic transition-state theory, on the adsorbates' own modes less a saddle's lowest, with those under 50 cm⁻¹ raised to that, and ideal gases with their full entropy. There's no tunnelling, and equivalent paths count once. Diffusion and a molecule's landing in its adsorbed state are assumed to have no barrier. An atom joins or leaves a solid, with no barrier, as a bare adatom. On a flat face a lone one usually lies well above the solid, so the last ligand may leave more easily at a real step or island. A metal atom can also do so with one of the face's O, as at a kink, and in a further run with one halogen. Either can give etching, which may or may not be real. Where DFT's layers of a compound film's own elements, or of Al or Zn, gather into islands, atoms also pass straight between those and the solids, which can speed etching as well as growth, though a step's values are a lone adatom's. Other atoms first have to leave theirs.", "simulation": "Our own mean-field rate equations, with 15 sites a nm² and nothing fitted to measurements, ran from the clean face for up to 100 cycles. Residues can go on building up for thousands, so even a growth that isn't marked as still changing may later fall, or stop. By-products never return, one with a metal, Si or B but no C or H leaves no faster than its vapour pressure in that functional allows (where it isn't also a reactant, and the calculated solids and 100 Pa of O2 can make it up; RPBE's is often many powers of ten above the others', and can give false etching), and the face keeps its structure. In a cycle, residues stay on top and block the face, and a solid that their chemical potentials favour is only noted. The precursor was also run by itself, on the steps that all its cycles on this face share, and once more with its metal's carbides, nitrides, oxides and phosphides free to grow and one atomic layer of the film within reach. Any carbon of its own can also become graphite, with no barrier, in a third such run, and in no other. In those three its own O, and its N except on a nitride, are crowded as its other fragments are. No other solid has a surface of its own, so the model can miss the growth of an oxide that ends a real window. The cycles ended sooner only where they repeated exactly, or were very slow to integrate. Any others are marked as still changing if their deposit varied by over 5% plus 0.005 atoms a nm² in the last 30, unless they swing. A swing's mean can depend on the time steps. The metal and each calculated compound of the film's two elements can grow, with no barrier to nucleation or to mixing, though a bare metal atom reaches a compound only through its pure solid, and one atomic layer of the earlier film can react in each cycle, or in the whole of a reactant's run by itself. Many windows rest on that depth. Bare foreign adatoms that are under 1e-20 a site name no solid, unless the face also holds islands of them, or bare carbon chains.", "crowding": "A fragment's binding weakens as in DFT's layers of it, or of one with the same two or more atoms other than H, and steeply beyond the densest, which a small cell can make too sharp for a large ligand. Any other, and NH3, is raised by the layer's spreading pressure times its van der Waals footprint, and if it's volatile by at most its binding. Any attraction in DFT's layers is left out, unless single atoms gather into islands. A gas with a calculated vapour pressure counts as volatile above 1e-4 Pa, a sharp switch that can itself start or stop the growth. Only this cycle's own layers lend their curves, so another cycle on this face may crowd the same fragment differently. A molecule that may lie on top of the layer takes almost no room, so one that evaporates slowly can pile up past a layer. A metal complex's saddle is raised as its reactants are, and any other by the mean of its two sides. There are no hydrogen bonds between unlike species, so NH3 and H2O are hindered too much. In 5678 of our rev-vdW-DF2 calculations of a fragment or a saddle in a layer of another, made after this rule was chosen, the mean rise was 0.52 eV, and 0.80 eV by this rule, whose mean error was 0.50 eV (77% of the rises' mean size). 40% of those layers were of O, CO, Cl or F, and 75% on pure metals. A full layer can jam, since a step's products need their whole size in it, which can give a false lack of growth. Growth can be very sensitive to those sizes: making one residue 7% smaller cut one cycle's a hundredfold, and giving fragments that differ only in H their own sizes, in place of one, moved some onsets by over 200 K, in several functionals alike. The model also assumes that H crowds only H, that bare metal atoms crowd only each other, that a co-reactant's own O, N, halogen, Si, B, Al or Zn species crowd only each other (but for O beside a halide or oxide precursor), and that all the rest crowd each other. In DFT's layers those groups do crowd each other. The assumption stands in for a real layer's defects and for reactions on top of it, so the groups' amounts can add up to more than a real face holds. One further run has a single group. Where a layer was calculated in two cells, and its lone fragment binds more strongly in the wider one than in the narrower, that gain is left out, as is any smaller repulsion."}, "checks_against_measurements": ["This model missed our pass mark against published processes (70% of each outcome right, and temperatures within 50 K, better than guessing their median and 75% in order). So did an earlier version, whose cases guided its changes. It ran at its own doses, on flat faces, and is fitted to no case, but wasn't built blind to any. Growth counted, self-limited or not, at any temperature that the paper tried, unless one foreign solid stayed favoured. The figures are rev-vdW-DF2's. Its new cases are too few for a pass. Of 6 processes that grew the metal, it grew it in 3, but all of those are just old cases with one more dose. In 6 that grew an oxide or a nitride, it grew no metal, but nothing else either. For 7 precursors, its temperatures of decomposition were a mean 219 K from the published ones (42% of the absolute temperature; +162 K with its sign), or 120 K (23%; +40 K) if their carbon can become graphite, against 85 K for guessing their median. Many of the published ones are only upper bounds, and one is disputed. On the old cases, which are no test of the changes, it grew the metal in 19 of the 24 that did (RPBE in 4, and rev-vdW-DF2 in 2 if every adsorbate crowds every other), and wrongly in 3 of the 11 that didn't. It was off by 78 K (16%; +58 K) in 18 lowest reported temperatures of growth, against 47 K for guessing, and by 267 K (50%; +255 K) in 8 of decomposition, or 126 K (24%; +37 K) with graphite, against 86 K. Temperatures outside 50 to 650 °C count as those ends, and without graphite 9 of the 15 precursors didn't decompose below 650 °C. Most of the processes that grew the metal burn the ligands of Ru, Rh or Ir, and none confirms the model's growth from a chloride, or of a silicide or an aluminide.", "Against the tabulated enthalpies of 26 whole reactions of 12 precursors (halides, carbonyls and RuO₄), for each molecule of precursor, the mean absolute error was 1.57 eV (47% of the mean size) in rev-vdW-DF2, 1.59 (47%) in r²SCAN+rVV10, 1.94 (57%) in optB88-vdW and 1.76 (52%) in RPBE. Every one was too far uphill in every method, so the methods' spread doesn't show this error. VASP repeated three of them in all but RPBE, and was a further 0.05 to 0.36 eV uphill (2% to 13% of the error). In rev-vdW-DF2, 93 differences between them of over 0.3 eV (5.1 on average) were 15% off, and 95% had the right sign. So rev-vdW-DF2 missed our pass mark (0.5 eV and 15%). For 3 that burn two precursors' ligands, the mean absolute error was 5.53 eV (8.9% of the mean size) in rev-vdW-DF2, 4.46 (7.1%) in r²SCAN+rVV10, 5.67 (9.1%) in optB88-vdW and 4.88 (7.8%) in RPBE. So rev-vdW-DF2 missed our pass mark (the same).", "Against 15 barriers of small molecules on Ru, Rh, Ir and NiAl, derived from measurements (three are those of functionals that match molecular beams, one of them RPBE), the mean absolute error was 0.41 eV (46% of the mean size) in rev-vdW-DF2, 0.50 (55%) in r²SCAN+rVV10, 0.35 (39%) in optB88-vdW and 0.16 (18%) in RPBE. On average rev-vdW-DF2 put the 7 from the gas 0.56 eV (77%) too low, the 5 splittings on the surface 0.29 eV (31%) too low and the 3 recombinations 0.28 eV (22%) too high. In rev-vdW-DF2, 29 differences between them of over 0.2 eV (0.87 on average) were 58% off, and 86% had the right sign. So rev-vdW-DF2 missed our pass mark (0.2 eV and 25%, with differences under 50% off and 85% right in sign). RPBE met it. Trends between faces are barely tested. No measured case had a halogen, a precursor or a large ligand, or was on Mo or a silicide.", "Against 9 binding energies of H, O and small molecules on Ru, Rh and Ir, derived from measurements, the mean absolute error was 0.33 eV (29% of the mean size) in rev-vdW-DF2, 0.49 (43%) in r²SCAN+rVV10, 0.33 (29%) in optB88-vdW and 0.29 (25%) in RPBE. In rev-vdW-DF2, all of them were too strong. RPBE's error is mostly that of NH₃ and two alkanes, which it binds too weakly or not at all. In rev-vdW-DF2, 7 differences between them of over 0.2 eV (0.61 on average) were 25% off, and 100% had the right sign. So rev-vdW-DF2 missed our pass mark (0.2 eV and 25%, with differences under 50% off and 85% right in sign). Trends between faces are barely tested. No measured case had a halogen, a precursor or a large ligand, or was on Mo or a compound."], "this_network": {"fragments": 69, "steps": {"with a saddle": 103, "with no saddle on their lowest proposed path": 1}, "layers": 15}, "how_steps_are_given": "Each functional's list is the reaction energy and the barrier (electronic, in eV), and log10 of the rate constant per second at 200, 300 and 400 °C. All are for the bare face, and count from reactants that lie apart, so crowding changes them. A rate is the constant times each reactant's coverage, and a landing's is for one site at its dose's pressure. The bonds and the prefactor are rev-vdW-DF2's, and the prefactor goes with the electronic barrier at 300 °C. The lists of fastest steps rank only scissions, chosen transfers and desorption, and not additions or most other reverse steps, which may be faster.", "cycle": {"simulation": "rev-vdW-DF2's at 400 °C", "outcome": "no growth of TiAl, with solid C favoured", "route": "A closed route for one unit of film, which doesn't run at any useful rate. It's pieced together from the commonest steps in any of that simulation's cycles, with a preference for taking up a co-reactant and for ordinary by-products.", "net": {"reaction": "Al(CH3CH(CH2)CH3)3(g) + Ti(N(CH3)2)4(g) → TiAl(s) + 3 CH3C(CH2)CH3(g) + 4 CH3NCH2(g) + 7/2 H2(g)", "electronic energy, and free energy at 200, 300 and 400 °C with each gas at 1 bar, in eV": {"rev-vdW-DF2": [7.87, 0.94, -0.27, -1.49], "r²SCAN+rVV10": [8.7, 1.78, 0.56, -0.65], "optB88-vdW": [8.13, 1.2, -0.01, -1.23], "RPBE": [6.12, -0.81, -2.02, -3.24]}, "agreement": "The functionals disagree on the sign at 300 °C, where they differ by up to 2.58 eV, or 361% of its mean size.", "by_other_methods": {"about": "Enthalpy at 298 K, partly from measurement. The gases and the solid's free atoms are in each method, in Gaussians, with rev-vdW-DF2's vibrations. The atoms condense by their elements' measured enthalpies of sublimation (CRC Handbook, 2000), and a compound forms from its elements in rev-vdW-DF2. It has no spin–orbit coupling, whose lowering of a heavy atom would put deposition further downhill. No rate or simulation uses it. Against the tabulated enthalpies of 12 reductions of gaseous halides and oxides by H₂, the mean absolute error was 0.46 eV (20% of the mean size) in ωB97M-V, 0.55 (23%) in ωB97M(2) and 0.35 (15%) in CCSD(T). So ωB97M-V missed our pass mark (0.5 eV and 15%). On the 26 reactions by which the slabs' methods were checked, the mean absolute error was 0.72 eV (21% of the mean size) in ωB97M-V, 0.85 (25%) in ωB97M(2) and 0.32 (9.4%) in CCSD(T). On the 3 that burn ligands, the mean absolute error was 1.68 eV (2.7% of the mean size) in ωB97M-V, 1.68 (2.7%) in ωB97M(2) and 0.32 (2.1%) in CCSD(T) (on the 1 that gave a value). No scored case had Rh or Ir.", "enthalpy_at_25_°C_eV": {"CCSD(T)": 7.04, "ωB97M-V": 6.61, "ωB97M(2)": 7.02}}}, "doses": [{"dose": "Ti(N(CH3)2)4", "sum": "Ti(N(CH3)2)4(g) + Al* → TiAl(s) + 4 CH3NCH2(g) + 2 H2(g)", "steps": [{"step": "Ti(N(CH3)2)4(g) → Ti(N(CH3)2)4*", "rev-vdW-DF2": [-1.58, 0.0, 3.7, 3.7, 3.7], "r²SCAN+rVV10": [-1.76, 0.0, 3.7, 3.7, 3.7], "optB88-vdW": [-1.74, 0.0, 3.7, 3.7, 3.7], "RPBE": [0.43, 0.43, -11.5, -10.4, -9.6]}, {"step": "Ti(N(CH3)2)4* → Ti(N(CH3)2)3* + N(CH3)2*", "rev-vdW-DF2": [-1.29, 0.07, 11.2, 11.3, 11.4], "r²SCAN+rVV10": [-1.34, 0.1, 10.9, 11.1, 11.2], "optB88-vdW": [-1.21, 0.1, 10.9, 11.0, 11.2], "RPBE": [-1.14, 0.29, 8.9, 9.4, 9.8], "bonds_at_the_saddle": "Ti–N 2.98 Å", "log10_prefactor": 11.9}, {"step": "Ti(N(CH3)2)3* → Ti(N(CH3)2)2* + N(CH3)2*", "rev-vdW-DF2": [0.0, 1.02, 2.4, 4.2, 5.5], "r²SCAN+rVV10": [0.09, 1.14, 1.1, 3.1, 4.6], "optB88-vdW": [0.04, 1.03, 2.3, 4.1, 5.4], "RPBE": [-0.04, 1.06, 2.0, 3.9, 5.2], "bonds_at_the_saddle": "Ti–N 3.17 Å", "log10_prefactor": 13.1}, {"step": "Ti(N(CH3)2)2* → Ti(CH3NCH2)(N(CH3)2)* + H*", "rev-vdW-DF2": [-0.28, 0.52, 8.4, 9.1, 9.7], "r²SCAN+rVV10": [-0.32, 0.56, 7.9, 8.8, 9.4], "optB88-vdW": [-0.26, 0.55, 8.1, 8.9, 9.5], "RPBE": [-0.14, 0.59, 7.6, 8.5, 9.2], "bonds_at_the_saddle": "C–H 1.59 Å", "log10_prefactor": 13.7}, {"step": "Ti(CH3NCH2)(N(CH3)2)* → Ti(N(CH3)2)* + CH3NCH2*", "rev-vdW-DF2": [1.08, 1.75, -5.6, -2.3, -0.1], "r²SCAN+rVV10": [1.22, 1.97, -7.9, -4.3, -1.7], "optB88-vdW": [1.15, 1.69, -4.9, -1.8, 0.4], "RPBE": [1.35, 1.77, -5.8, -2.5, -0.2], "bonds_at_the_saddle": "Ti–N 3.69 Å", "log10_prefactor": 13.1}, {"step": "Ti(N(CH3)2)* → Ti(CH3NCH2)* + H*", "rev-vdW-DF2": [-0.36, 0.54, 8.2, 9.0, 9.5], "r²SCAN+rVV10": [-0.4, 0.56, 7.9, 8.8, 9.4], "optB88-vdW": [-0.33, 0.58, 7.7, 8.6, 9.2], "RPBE": [-0.16, 0.64, 7.1, 8.1, 8.8], "bonds_at_the_saddle": "C–H 1.61 Å", "log10_prefactor": 13.7}, {"step": "Ti(CH3NCH2)* → Ti* + CH3NCH2*", "rev-vdW-DF2": [1.03, 1.69, -5.1, -2.0, 0.2], "r²SCAN+rVV10": [1.15, 1.94, -7.7, -4.1, -1.6], "optB88-vdW": [1.06, 1.69, -5.0, -1.9, 0.3], "RPBE": [1.29, 1.87, -7.0, -3.5, -1.1], "bonds_at_the_saddle": "Ti–N 2.95 Å", "log10_prefactor": 12.9}, {"step": "N(CH3)2* → CH3NCH2* + H*", "times": "2", "rev-vdW-DF2": [0.08, 1.21, 1.8, 3.8, 5.2], "r²SCAN+rVV10": [0.04, 1.27, 1.1, 3.2, 4.7], "optB88-vdW": [0.16, 1.28, 1.1, 3.2, 4.6], "RPBE": [0.51, 1.42, -0.4, 1.9, 3.6], "bonds_at_the_saddle": "C–H 1.54 Å", "log10_prefactor": 14.4}, {"step": "CH3NCH2* → CH3NCH2(g)", "times": "4", "rev-vdW-DF2": [1.55, 1.55, 2.1, 4.9, 6.9], "r²SCAN+rVV10": [1.66, 1.66, 1.0, 3.9, 6.0], "optB88-vdW": [1.52, 1.52, 2.4, 5.1, 7.0], "RPBE": [0.44, 0.44, 13.0, 13.1, 13.1], "log10_prefactor": 18.5}, {"step": "2 H* → H2*", "times": "2", "rev-vdW-DF2": [1.09, 1.64, -3.6, -0.4, 1.8], "r²SCAN+rVV10": [1.23, 1.78, -5.1, -1.7, 0.7], "optB88-vdW": [1.04, 1.61, -3.3, -0.1, 2.0], "RPBE": [0.81, 1.47, -1.8, 1.0, 3.1], "bonds_at_the_saddle": "H–H 0.78 Å", "log10_prefactor": 14.0}, {"step": "H2* → H2(g)", "times": "2", "rev-vdW-DF2": [0.05, 0.05, 11.7, 11.6, 11.5], "r²SCAN+rVV10": [0.04, 0.04, 11.8, 11.7, 11.6], "optB88-vdW": [0.06, 0.06, 11.6, 11.5, 11.5], "RPBE": [0.0, 0.0, 12.2, 12.0, 11.9], "log10_prefactor": 12.0}, {"step": "Ti* → Ti(s)", "reaction_energy_eV": {"rev-vdW-DF2": -0.58, "r²SCAN+rVV10": -0.61, "optB88-vdW": -0.57, "RPBE": -0.46}}, {"step": "3 Ti(s) + Al* → Ti3Al(s)", "times": "1/3", "reaction_energy_eV": {"rev-vdW-DF2": -1.37, "r²SCAN+rVV10": -1.55, "optB88-vdW": -1.34, "RPBE": -1.4}}, {"step": "1/2 Ti3Al(s) + Al* → 3/2 TiAl(s)", "times": "2/3", "reaction_energy_eV": {"rev-vdW-DF2": -0.91, "r²SCAN+rVV10": -1.05, "optB88-vdW": -0.88, "RPBE": -0.95}}]}, {"dose": "Al(CH3CH(CH2)CH3)3", "sum": "Al(CH3CH(CH2)CH3)3(g) → Al* + 3 CH3C(CH2)CH3(g) + 3/2 H2(g)", "steps": [{"step": "Al(CH3CH(CH2)CH3)3(g) → Al(CH3CH(CH2)CH3)3*", "rev-vdW-DF2": [-1.12, 0.0, 4.8, 4.7, 4.7], "r²SCAN+rVV10": [-1.29, 0.0, 4.8, 4.7, 4.7], "optB88-vdW": [-1.18, 0.0, 4.8, 4.7, 4.7], "RPBE": [0.53, 0.53, -8.2, -7.0, -6.1]}, {"step": "Al(CH3CH(CH2)CH3)3* → Al(CH3CH(CH2)CH3)2* + CH3CH(CH2)CH3*", "rev-vdW-DF2": [-0.36, 0.03, 12.8, 12.9, 12.9], "r²SCAN+rVV10": [-0.27, 0.12, 11.9, 12.1, 12.2], "optB88-vdW": [-0.35, 0.02, 13.0, 13.0, 13.0], "RPBE": [-0.57, 0.07, 12.5, 12.6, 12.6], "bonds_at_the_saddle": "Al–C 2.56 Å", "log10_prefactor": 13.1}, {"step": "Al(CH3CH(CH2)CH3)2* → Al(CH3CH(CH2)CH3)* + CH3CH(CH2)CH3*", "note": "Its lowest proposed path had no saddle. Any further barrier is the height of a pose on that path over the lowest one.", "rev-vdW-DF2": [-0.1, 0.0, 12.6, 12.5, 12.5], "r²SCAN+rVV10": [-0.05, 0.02, 12.2, 12.3, 12.3], "optB88-vdW": [-0.12, 0.0, 12.6, 12.6, 12.6], "RPBE": [-0.38, 0.0, 13.0, 13.0, 12.9], "log10_prefactor": 12.5}, {"step": "Al(CH3CH(CH2)CH3)* → Al* + CH3CH(CH2)CH3*", "rev-vdW-DF2": [1.09, 1.23, -0.1, 2.2, 3.8], "r²SCAN+rVV10": [1.28, 1.4, -1.9, 0.7, 2.5], "optB88-vdW": [1.06, 1.24, -0.2, 2.1, 3.7], "RPBE": [1.12, 1.33, -1.2, 1.3, 3.0], "bonds_at_the_saddle": "Al–C 2.68 Å", "log10_prefactor": 13.0}, {"step": "CH3CH(CH2)CH3* → CH3C(CH2)CH3* + H*", "times": "3", "rev-vdW-DF2": [-0.16, 0.88, 4.7, 6.1, 7.1], "r²SCAN+rVV10": [-0.21, 0.9, 4.6, 6.0, 7.0], "optB88-vdW": [-0.12, 0.94, 4.1, 5.6, 6.7], "RPBE": [0.01, 1.19, 1.5, 3.4, 4.8], "bonds_at_the_saddle": "C–H 1.60 Å", "log10_prefactor": 13.9}, {"step": "CH3C(CH2)CH3* → CH3C(CH2)CH3(g)", "times": "3", "rev-vdW-DF2": [0.52, 0.52, 10.9, 11.6, 12.2], "r²SCAN+rVV10": [0.56, 0.56, 10.4, 11.3, 11.9], "optB88-vdW": [0.58, 0.58, 10.3, 11.2, 11.8], "RPBE": [-0.09, 0.0, 13.0, 13.1, 13.1], "log10_prefactor": 16.2}, {"step": "2 H* → H2*", "times": "3/2", "values": "as above"}, {"step": "H2* → H2(g)", "times": "3/2", "values": "as above"}]}]}, "competing_reactions": {"fastest_steps_of_each_reactant_and_ligand": {"Ti(N(CH3)2)4*": [{"step": "Ti(N(CH3)2)4* → Ti(N(CH3)2)3* + N(CH3)2*", "values": "as above"}, {"step": "Ti(N(CH3)2)4* → Ti(N(CH3)2)4(g)", "rev-vdW-DF2": [1.58, 1.58, 6.8, 9.5, 11.3], "r²SCAN+rVV10": [1.76, 1.76, 4.9, 7.9, 10.0], "optB88-vdW": [1.74, 1.74, 5.1, 8.1, 10.2], "RPBE": [-0.43, 0.0, 13.0, 13.1, 13.1], "log10_prefactor": 23.4}, {"step": "Ti(N(CH3)2)4* → Ti(CH3NCH2)(N(CH3)2)3* + H*", "note": "Its top is the highest of several saddles.", "rev-vdW-DF2": [-0.38, 1.19, 2.2, 4.1, 5.5], "r²SCAN+rVV10": [-0.46, 1.25, 1.5, 3.6, 5.0], "optB88-vdW": [-0.25, 1.28, 1.3, 3.3, 4.8], "RPBE": [0.42, 1.49, -1.0, 1.4, 3.2], "bonds_at_the_saddle": "C–H 1.57 Å", "log10_prefactor": 14.6}], "Al(CH3CH(CH2)CH3)3*": [{"step": "Al(CH3CH(CH2)CH3)3* → Al(CH3CH(CH2)CH3)2* + CH3CH(CH2)CH3*", "values": "as above"}, {"step": "Al(CH3CH(CH2)CH3)3* → Al(CH3CH(CH2)CH3)3(g)", "rev-vdW-DF2": [1.12, 1.12, 8.4, 10.3, 11.6], "r²SCAN+rVV10": [1.29, 1.29, 6.6, 8.8, 10.3], "optB88-vdW": [1.18, 1.18, 7.7, 9.7, 11.1], "RPBE": [-0.53, 0.0, 13.0, 13.1, 13.1], "log10_prefactor": 20.1}], "N(CH3)2*": [{"step": "N(CH3)2* → CH3NCH2* + H*", "values": "as above"}, {"step": "N(CH3)2* → CH3N* + CH3*", "rev-vdW-DF2": [-0.42, 1.88, -5.5, -2.1, 0.2], "r²SCAN+rVV10": [-0.47, 1.97, -6.5, -3.0, -0.5], "optB88-vdW": [-0.47, 1.84, -5.1, -1.8, 0.5], "RPBE": [-0.35, 1.95, -6.3, -2.8, -0.4], "bonds_at_the_saddle": "C–N 2.12 Å", "log10_prefactor": 14.4}], "CH3CH(CH2)CH3*": [{"step": "CH3CH(CH2)CH3* → CH3CH(CH)CH3* + H*", "rev-vdW-DF2": [-0.51, 0.76, 5.9, 7.0, 7.8], "r²SCAN+rVV10": [-0.63, 0.72, 6.4, 7.4, 8.1], "optB88-vdW": [-0.39, 0.92, 4.3, 5.6, 6.6], "RPBE": [0.08, 1.32, 0.0, 2.1, 3.6], "bonds_at_the_saddle": "C–H 1.52 Å", "log10_prefactor": 13.7}, {"step": "CH3CH(CH2)CH3* → CH3C(CH2)CH3* + H*", "values": "as above"}]}, "the_precursor_alone": {"about": "One dose and purge of the precursor on the clean face at 400 °C, in rev-vdW-DF2's simulation.", "gases_given_off_less_taken_up_per_nm2": {"H2(g)": 7.2, "Ti(N(CH3)2)4(g)": -0.61, "CH3NCH2(g)": 0.034, "HN(CH3)2(g)": 0.013}, "left_on_each_nm2": {"C*": 4.7, "N*": 2.4, "Ti*": 0.18}, "one_of_its_routes": "1/2 TiAl(s) + Ti(N(CH3)2)4(g) → 1/2 Ti3Al(s) + 12 H2(g) + 8 C* + 4 N*", "steps": [{"step": "Ti(N(CH3)2)4(g) → Ti(N(CH3)2)4*", "values": "as above"}, {"step": "Ti(N(CH3)2)4* → Ti(N(CH3)2)3* + N(CH3)2*", "values": "as above"}, {"step": "Ti(N(CH3)2)3* → Ti(N(CH3)2)2* + N(CH3)2*", "values": "as above"}, {"step": "Ti(N(CH3)2)2* → Ti(N(CH3)2)* + N(CH3)2*", "rev-vdW-DF2": [0.72, 1.15, 0.6, 2.7, 4.1], "r²SCAN+rVV10": [0.85, 1.25, -0.5, 1.8, 3.4], "optB88-vdW": [0.72, 1.17, 0.4, 2.5, 4.0], "RPBE": [0.71, 1.18, 0.3, 2.5, 4.0], "bonds_at_the_saddle": "Ti–N 2.94 Å", "log10_prefactor": 12.8}, {"step": "Ti(N(CH3)2)* → Ti* + N(CH3)2*", "rev-vdW-DF2": [0.59, 1.03, 2.0, 3.8, 5.1], "r²SCAN+rVV10": [0.71, 1.15, 0.7, 2.8, 4.3], "optB88-vdW": [0.56, 1.03, 2.0, 3.9, 5.2], "RPBE": [0.62, 1.02, 2.1, 3.9, 5.2], "bonds_at_the_saddle": "Ti–N 2.98 Å", "log10_prefactor": 12.9}, {"step": "N(CH3)2* → CH3NCH2* + H*", "times": "4", "values": "as above"}, {"step": "CH3NCH2* → CH3NCH* + H*", "times": "4", "rev-vdW-DF2": [-0.46, 0.38, 10.7, 11.2, 11.5], "r²SCAN+rVV10": [-0.45, 0.41, 10.3, 10.8, 11.2], "optB88-vdW": [-0.46, 0.39, 10.6, 11.1, 11.4], "RPBE": [-0.34, 0.42, 10.2, 10.7, 11.2], "bonds_at_the_saddle": "C–H 1.67 Å", "log10_prefactor": 14.5}, {"step": "CH3NCH* → CH3NC* + H*", "times": "4", "rev-vdW-DF2": [-0.4, 0.25, 11.7, 12.0, 12.2], "r²SCAN+rVV10": [-0.46, 0.25, 11.7, 12.0, 12.2], "optB88-vdW": [-0.41, 0.26, 11.5, 11.9, 12.1], "RPBE": [-0.39, 0.25, 11.7, 12.0, 12.2], "bonds_at_the_saddle": "C–H 1.59 Å", "log10_prefactor": 14.2}, {"step": "CH3NC* → CH3N* + C*", "times": "4", "rev-vdW-DF2": [-0.69, 0.81, 4.7, 6.2, 7.2], "r²SCAN+rVV10": [-0.83, 0.82, 4.6, 6.1, 7.1], "optB88-vdW": [-0.76, 0.74, 5.5, 6.8, 7.7], "RPBE": [-0.5, 0.9, 3.8, 5.4, 6.5], "bonds_at_the_saddle": "C–N 1.98 Å", "log10_prefactor": 13.3}, {"step": "CH3N* → CH2N* + H*", "times": "4", "rev-vdW-DF2": [-0.18, 0.97, 2.7, 4.3, 5.5], "r²SCAN+rVV10": [-0.17, 1.04, 2.0, 3.7, 4.9], "optB88-vdW": [-0.2, 0.97, 2.7, 4.3, 5.5], "RPBE": [-0.07, 1.03, 2.1, 3.8, 5.0], "bonds_at_the_saddle": "C–H 1.57 Å", "log10_prefactor": 12.8}, {"step": "CH2N* → HCN* + H*", "times": "4", "rev-vdW-DF2": [-0.19, 0.61, 7.8, 8.7, 9.3], "r²SCAN+rVV10": [-0.18, 0.65, 7.3, 8.3, 9.0], "optB88-vdW": [-0.16, 0.66, 7.2, 8.2, 9.0], "RPBE": [-0.01, 0.76, 6.1, 7.3, 8.2], "bonds_at_the_saddle": "C–H 1.53 Å", "log10_prefactor": 14.0}, {"step": "HCN* → CH* + N*", "times": "4", "rev-vdW-DF2": [-1.24, 0.6, 7.4, 8.4, 9.2], "r²SCAN+rVV10": [-1.45, 0.62, 7.1, 8.2, 9.0], "optB88-vdW": [-1.29, 0.57, 7.6, 8.6, 9.3], "RPBE": [-1.13, 0.61, 7.2, 8.3, 9.1], "bonds_at_the_saddle": "C–N 1.85 Å", "log10_prefactor": 13.7}, {"step": "CH* → C* + H*", "times": "4", "rev-vdW-DF2": [-0.02, 1.17, 1.8, 3.8, 5.1], "r²SCAN+rVV10": [-0.05, 1.23, 1.2, 3.2, 4.7], "optB88-vdW": [-0.04, 1.19, 1.6, 3.6, 5.0], "RPBE": [0.1, 1.26, 0.8, 3.0, 4.5], "bonds_at_the_saddle": "C–H 1.67 Å", "log10_prefactor": 14.0}, {"step": "2 H* → H2*", "times": "12", "values": "as above"}, {"step": "H2* → H2(g)", "times": "12", "values": "as above"}, {"step": "Ti* → Ti(s)", "values": "as above"}, {"step": "3/2 TiAl(s) → 1/2 Ti3Al(s) + Al*", "times": "1/3", "reaction_energy_eV": {"rev-vdW-DF2": 0.91, "r²SCAN+rVV10": 1.05, "optB88-vdW": 0.88, "RPBE": 0.95}}, {"step": "3 Ti(s) + Al* → Ti3Al(s)", "times": "1/3", "values": "as above"}]}, "by_thermodynamics": {"about": "Each reactant's most favourable overall reaction by itself or with the film, whatever its rate, among the calculated solids and this network's gases, by rev-vdW-DF2's free energy at 300 °C.", "Ti(N(CH3)2)4": {"reaction": "54 TiAl(s) + Ti(N(CH3)2)4(g) → 27 TiAl2(s) + 4 Ti2N(s) + 12 TiH2(s) + 8 TiC(s)", "electronic energy, and free energy at 200, 300 and 400 °C with each gas at 1 bar, in eV": {"rev-vdW-DF2": [-36.38, -34.68, -33.91, -33.19], "r²SCAN+rVV10": [-38.4, -36.69, -35.93, -35.21], "optB88-vdW": [-36.47, -34.77, -34.0, -33.28], "RPBE": [-26.66, -24.95, -24.19, -23.47]}, "agreement": "The functionals agree on the sign at 300 °C, where they differ by up to 11.74 eV, or 37% of its mean size."}, "Al(CH3CH(CH2)CH3)3": {"reaction": "52 TiAl(s) + Al(CH3CH(CH2)CH3)3(g) → 53/2 TiAl2(s) + 27/2 TiH2(s) + 12 TiC(s)", "electronic energy, and free energy at 200, 300 and 400 °C with each gas at 1 bar, in eV": {"rev-vdW-DF2": [-31.44, -30.11, -29.37, -28.67], "r²SCAN+rVV10": [-33.45, -32.12, -31.38, -30.69], "optB88-vdW": [-31.47, -30.13, -29.4, -28.7], "RPBE": [-21.59, -20.26, -19.53, -18.83]}, "agreement": "The functionals agree on the sign at 300 °C, where they differ by up to 11.85 eV, or 43% of its mean size."}}, "decomposition_in_the_gas": {"method": "Single points in Gaussian bases in our DFT code, on PBE0-D3(BJ) structures, for the single steps that a search with the learned potential OrbMol-v2 found likeliest. Saddles have transition-state theory's rates, and bonds that break without one a ceiling, from rejoining at every collision. The rates are for 10 Pa of the vapour in 100 Pa of N2, and are forward ones alone, so less is lost where the products rejoin. Surfaces, chains and routes of several steps aren't counted, and can be far faster. Against 5 measured rates of silanes' and aluminium alkyls' eliminations at high pressure, the rates were off by a mean factor of 18.1 in ωB97M-V, 19.8 in PBE0-D3(BJ) and 86.0 in r²SCAN-D4. As free-energy barriers, in ωB97M-V, 8 differences between them of over 0.2 eV (0.68 on average) were 29% off, and 100% had the right sign. So ωB97M-V missed our pass mark (tenfold, with differences under 50% off and 85% right in sign). No transition metal's rate was checked, nor the slowing at low pressure. These rates aren't in the simulation.", "Ti(N(CH3)2)4": {"fastest_at_400_°C": "Ti(N(CH3)2)4 → Ti(CH3NCH2)(N(CH3)2)2 + HN(CH3)2", "log10 of the calculated channels' forward rate per second at 200, 300 and 400 °C": {"ωB97M-V": [-4.0, -1.0, 1.2], "PBE0-D3(BJ)": [-3.4, 0.4, 2.3], "r²SCAN-D4": [-4.3, -0.2, 2.1], "ωB97M(2)": [-3.9, -0.7, 1.4], "CCSD(T)": [-4.5, -0.7, 1.4]}}, "Al(CH3CH(CH2)CH3)3": {"fastest_at_400_°C": "Al(CH3CH(CH2)CH3)3 → AlH(CH3CH(CH2)CH3)2 + CH3C(CH2)CH3", "doubts": ["Some of these results are doubtful; see the notes after them."], "log10 of the calculated channels' forward rate per second at 200, 300 and 400 °C": {"ωB97M-V": [1.4, 3.6, 5.1], "PBE0-D3(BJ)": [2.2, 4.3, 5.7], "r²SCAN-D4": [3.6, 5.4, 6.4], "ωB97M(2)": [1.1, 3.3, 4.9], "CCSD(T)": [1.1, 3.3, 4.9]}, "notes_on_the_results": {"doubts": ["This molecule is one of the check's. At 140 °C and high pressure, ωB97M-V's rate for single molecules is 280 times too fast."]}}}}, "simulated_growth": {"about": "Simulated every 25 °C. Growth is the metal's atoms a nm² in the last cycle, and counts from 0.15. It's unlimited, as in chemical vapour deposition, if it's over 30 or if a dose of the precursor by itself still deposits over a quarter as much after 200 to 1,900 s of it, on the shared steps, which lack any traps or routes that this cycle's add. That deposit may then still be changing, by tenfold or more. What one reactant deposits otherwise is named at about that share, and etching is a net loss of the metal. Such rates assume an endless supply of gas. Self-limited growth needn't be saturated, since the cycle may clear the residues that stop a reactant by itself. A window is where growth is self-limited, the metal's share of the deposit is within 9 at.% of the film's, the precursor doesn't go on depositing with its residues, and no foreign solid is named. One is named only if it's favoured at the end of every dose (in unlimited growth, of the precursor's), among the elements and the incomplete set of compounds, nearly all binary, that were calculated. The face also has to hold over one atom a nm² of each of its foreign elements, even if only in whole ligands, so a solid may be favoured within a window too. Of several, the one that gains most for each of its atoms is named, though another may be more stable. All four functionals put every checked deposition from a halide, a carbonyl or RuO4 too far uphill, by about half of its enthalpy's mean size, so a lack of growth, or etching, may be false even where they agree.", "doubt": "The precursor's carbon has no sink in the model's main runs, so any that stays shuts the face, and limits the growth by assumption. A lack of deposition by the precursor alone, or a window's upper end, is therefore no sign that it's stable. In the other limit, if its carbon can also become graphite with no barrier, which may be too easy, the precursor alone still stops up to 650 °C in rev-vdW-DF2. Other residues, or fragments that don't reach bare C, can still shut the face, so that is no sign of stability either. Near or below the simulated amounts of C*, DFT's layers rebuild the face or react, so their saturation is unsure, and a real face may go on reacting.", "rev-vdW-DF2": {"outcomes": {"50 to 375 °C": "no growth of TiAl, with solid TiC favoured", "400 °C": "no growth of TiAl, with solid C favoured", "425 °C": "no growth of TiAl, with solid AlN favoured", "450 to 475 °C": "no growth of TiAl, with solid C favoured; the co-reactant by itself, from the clean face, goes on depositing its own metal", "500 to 650 °C": "the cycles deposit an excess of the co-reactant's metal, with solid C favoured; the co-reactant by itself, from the clean face, goes on depositing its own metal"}, "°C": [100, 150, 200, 250, 300, 350, 400], "Ti in a cycle": [0, 0, 0, 0, 0, 0, 0], "Al in a cycle": [0, 0, 0, 0.03, 0, 0.038, 0], "Ti from the precursor alone, with no sink for its carbon": [-0.0056, 0, 0, 0, 0.016, 0, 0], "Ti from the precursor alone, if its residues can form solids, and its carbon graphite, with no barrier": [0, 0, 0, 0, 0.028, 0.011, 0.013], "still_changing_in_the_last_cycle": "375 °C", "C left in broken ligands by its first dose": [3.6, 4.8, 5.0, 5.5, 5.7, 5.4, 4.8], "at_400_°C_where_the_cycles_give_no_growth": {"left_on_each_nm2": {"Al*": 15, "C*": 9.8, "N*": 2.3}}}, "r²SCAN+rVV10": {"outcomes": {"50 to 450 °C": "no growth of TiAl, with solid TiC favoured", "475 to 500 °C": "no growth of TiAl, with solid AlN favoured", "525 to 550 °C": "no growth of TiAl, with solid C favoured; the co-reactant by itself, from the clean face, goes on depositing its own metal", "575 to 650 °C": "the cycles deposit an excess of the co-reactant's metal, with solid C favoured; the co-reactant by itself, from the clean face, goes on depositing its own metal"}, "°C": [100, 150, 200, 250, 300, 350, 400], "Ti in a cycle": [0, 0, 0, 0, 0, 0, 0], "Al in a cycle": [0, 0, 0, 0, 0.014, 0.0059, 0.018], "Ti from the precursor alone, with no sink for its carbon": [-0.011, 0, 0, 0, 0, 0.006, 0], "Ti from the precursor alone, if its residues can form solids, and its carbon graphite, with no barrier": [-0.013, 0, 0, 0, 0, 0.014, 0.019], "still_changing_in_the_last_cycle": "325 to 350 and 425 to 475 °C", "C left in broken ligands by its first dose": [4.6, 4.8, 5.0, 5.4, 5.8, 5.8], "at_400_°C_where_the_cycles_give_no_growth": {"most_limiting_step": "The face is still slowly filling with C, of which the doses remove less than they bring."}}, "optB88-vdW": {"outcomes": {"50 to 375 °C": "no growth of TiAl, with solid TiC favoured", "400 to 450 °C": "no growth of TiAl, with solid AlN favoured", "475 to 500 °C": "no growth of TiAl, with solid AlN favoured; the co-reactant by itself, from the clean face, goes on depositing its own metal", "525 to 650 °C": "the cycles deposit an excess of the co-reactant's metal, with solid C favoured; the co-reactant by itself, from the clean face, goes on depositing its own metal"}, "°C": [100, 150, 200, 250, 300, 350, 400], "Ti in a cycle": [0, 0.079, 0, 0, 0, 0, 0], "Al in a cycle": [-0.0055, 0.042, 0, 0.019, 0.015, 0.013, 0], "Ti from the precursor alone, with no sink for its carbon": [0, 0, 0, 0, 0.02, 0, 0], "Ti from the precursor alone, if its residues can form solids, and its carbon graphite, with no barrier": [-0.0055, 0, 0, 0, 0.029, 0, 0.013], "still_changing_in_the_last_cycle": "150, 250 and 375 to 400 °C", "where_the_film_loses_almost_only_Al,_which_can't_last": "100 °C", "C left in broken ligands by its first dose": [2.9, 4.6, 4.7, 4.9, 5.4, 7.2, 7.4], "at_400_°C_where_the_cycles_give_no_growth": {"left_on_each_nm2": {"Al*": 12, "C*": 8.7, "N*": 3.7}}}, "RPBE": {"outcomes": {"50 to 650 °C": "no growth of TiAl"}, "°C": [100, 150, 200, 250, 300, 350, 400], "Ti in a cycle": [0, 0, 0, 0, 0, 0, 0], "Al in a cycle": [0, 0, 0, 0, 0, 0, 0], "Ti from the precursor alone, with no sink for its carbon": [0, 0, 0, 0, 0, 0, 0], "Ti from the precursor alone, if its residues can form solids, and its carbon graphite, with no barrier": [0, 0, 0, 0, 0, 0, 0], "C left in broken ligands by its first dose": [0, 0, 0, 0, 0, 0, 0], "at_400_°C_where_the_cycles_give_no_growth": {"left_on_each_nm2": {"Ti*": 0.12}, "most_limiting_step": "Al(CH3CH(CH2)CH3)3* → Al(CH3CH(CH2)CH3)2* + CH3CH(CH2)CH3*, in the dose and purge of Al(CH3CH(CH2)CH3)3. Its barrier on the bare face is 0.07 eV. Made ten times faster both ways, it raises the growth a few cycles later from 1.1e-05 to 3.7e-05, the most of 17 tried that pile up no residue. Over the last 20 of 200 more cycles the mean growth is 3.6e-05 with that haste, and 1.1e-05 without."}}, "rev-vdW-DF2, if every adsorbate crowds every other": {"50 to 650 °C": "no growth of TiAl, with solid TiC favoured"}}, "one_simulated_cycle": {"about": "Cycle 100 of rev-vdW-DF2's simulation at 400 °C, on each nm². Only the largest amounts are given.", "doses": [{"dose": "Ti(N(CH3)2)4", "gases_given_off_less_taken_up": {"CH3C(CH2)CH3(g)": 0.019, "H2(g)": 0.012}, "left_after_its_purge": {"Al*": 15, "C*": 9.8, "Al(CH3CH(CH2)CH3)*": 3.2, "N*": 2.3}, "change_in_solids": {}}, {"dose": "Al(CH3CH(CH2)CH3)3", "gases_given_off_less_taken_up": {"CH3C(CH2)CH3(g)": 0.16, "H2(g)": 0.084, "Al(CH3CH(CH2)CH3)3(g)": -0.061}, "left_after_its_purge": {"Al*": 15, "C*": 9.8, "Al(CH3CH(CH2)CH3)*": 3.3, "N*": 2.3}, "change_in_solids": {}}], "atoms_still_piling_up_in_each_cycle": {"Al": 0.061}}, "simulated_window_up_to_400_°C": {"rev-vdW-DF2": "none", "r²SCAN+rVV10": "none", "optB88-vdW": "none", "RPBE": "none", "agreement": "No functional has one.", "rev-vdW-DF2, if every adsorbate crowds every other": "none"}}